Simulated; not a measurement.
{"formula": "Rb3AuSi4", "space_group": "Pmmn", "property": "refractive index and optical absorption", "method": {"name": "r²SCAN by independent particles, moved to HSE06's gap, without excitons, local fields, phonons or spin–orbit coupling", "program": "dft", "known_error": "In our tests on 54 crystals with direct gaps over 1.2 eV, it missed the refractive index measured below the gap by 3% on average, while Abbe numbers were about a quarter too high, and absorption near the edge was often only half the measured."}, "notes": ["If p, d or f levels of Au form a band edge, spin–orbit coupling mixes them, which can brighten a weak or forbidden transition, though not one that parity forbids, and can shrink the spread between polarisations.", "The onsets share the error of HSE06's gap. In our tests on 150 semiconductors to which it gave 1 to 4 eV, HSE06 missed the measured gap by 0.3 eV on average, and was up to about 1 eV too narrow in ionic ones.", "Coordinates of k are in the reciprocal axes of the conventional cell.", "The remaining notes are on the crystal's structure and ground state.", "In an intermetallic compound, boride, carbide or silicide of a transition metal, the gap in r²SCAN can be too wide as well as too narrow."], "caution": "Some of these results are doubtful; see the notes after them.", "values": {"refractive_index_at_long_wavelengths": 2.87, "electronic_permittivity": 8.45, "refractive_index_at_589_nm": 3.29, "refractive_index_at_589_nm_by_polarisation": {"along a": 3.03, "along b": 2.91, "along c": 3.94}, "birefringence_at_long_wavelengths": 0.968, "birefringence_at_589_nm": 1.037, "abbe_number": null, "onset_of_direct_absorption_at_1_per_μm_eV": 1.57, "onset_above_band_gap_eV": 0.26, "onset_of_direct_absorption_at_10_per_μm_eV": 1.72, "direct_absorption_at_589_nm_per_μm": 23, "efficiency_of_an_ideal_solar_cell_0.5_μm_thick_by_direct_absorption_percent": 24.6}, "structure": {"origin_choice": 2, "cell": {"a": 6.947, "b": 12.429, "c": 5.93}, "sites": [["Rb", "2a", 0.25, 0.25, 0.0691], ["Rb", "4e", 0.25, 0.0189, 0.6602], ["Au", "2b", 0.25, 0.75, 0.8066], ["Si", "4e", 0.25, 0.6468, 0.1723], ["Si", "4f", 0.5671, 0.25, 0.5623]], "relaxed_in": "r²SCAN", "starting_structure": "a calculated one, made by putting other elements into a structure from the Materials Project or the Crystallography Open Database and relaxing it with the learned potential PET-OMat"}, "ground_state": {"method": "r²SCAN", "program": "dft", "energy_above_hull_meV_per_atom": 0, "magnetic_order": "none"}, "notes_on_the_results": {"notes": ["Every transition is moved up by 0.32 eV, which makes the least direct gap 1.56 eV, as in HSE06. The band gap in HSE06 is 1.31 eV, and without phonons nothing is absorbed between the two.", "The transition across r²SCAN's least direct gap, at a point near k = (0.03, 0.02, 0.03), is forbidden or nearly so: its Kane energy 2|p|²/m is under 0.01 eV. The first transition at that point whose mean Kane energy is 1 eV or more lies 0.36 eV higher.", "Some polarisation reaches 1 per μm at 1.56 eV, and at 1.68 eV all of them do, a spread of 0.12 eV. By axis, it is first reached at 1.59 eV along a, 1.68 eV along b and 1.56 eV along c.", "Up to 9 eV, the mean ε₂, smoothed by 0.1 eV, has peaks of 8.1 at 2.1 eV and 14 at 3.6 eV.", "Light of 589 nm lies above the direct gap, so the index there is the real part of a complex one, which we haven't tested and which can change fast with the wavelength. The mean index doesn't rise from 656 nm to 486, where it is 3.65 and 2.88, so it has no Abbe number.", "The mean indices, the absorption, its onsets and the efficiency are from n and k averaged over the three principal polarisations, whose permittivities are the eigenvalues of the complex tensor. The electronic permittivity is the mean of those eigenvalues in the static limit, and so needn't be the mean index squared. At 589 nm the three polarisations have indices of 2.91, 3.03 and 3.94, and coefficients 4πk/λ of 2.2, 3.3 and 64 per μm. Where the polarisations differ much, a real film or powder can be far from their mean, depending on its grains' size and orientation.", "Sunlight (AM1.5G) offers 35.7 mA/cm² above the band gap of 1.31 eV, of which a film 500 nm thick on a mirror, with no reflection at its front, absorbs 26.6 by direct transitions. With only the radiative loss of a perfect absorber with that gap, a film's efficiency would be 24.6%.", "Spin–orbit coupling, which is left out, narrows the least direct gap by 0.08 eV, and may move the onsets by as much."]}, "run_times": {"this_property": ["HSE06 single point with band energies (16 atoms, 32 k-points, bands at 3 k-points): 25 s on 32 vCPUs (Intel Xeon).", "r²SCAN single point with independent-particle optics (16 atoms, 36 k-points, 18-point k-mesh for the optics, 151 bands, k·p interpolation between the k-points): 2.8 min on 4 vCPUs (Intel Xeon).", "r²SCAN single point with independent-particle optics (16 atoms, 36 k-points, 1 k-point for the optics, 27 empty bands): 20 s on 4 vCPUs (Intel Xeon).", "Together these used 26 vCPU-minutes."]}}